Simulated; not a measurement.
{"formula": "Cs2Mg(SeO4)2·6H2O", "space_group": "P2_1/c", "property": "band gap", "method": {"name": "HSE06, without phonons or spin–orbit coupling, but for the values that name the coupling", "program": "dft"}, "notes": ["HSE06's band edges were sought on its k-mesh, at points where the ground state's bands lie at or near their edges, and where its own levels pointed to a narrower gap. So a place that symmetry doesn't fix is usually taken from those bands, and is only rough.", "Coordinates of k are in the reciprocal axes of the conventional cell."], "values": {"band_gap_eV": 6.18, "gap_type": "indirect, but nearly direct", "valence_top_at": "near k = (0.32, 0.06, −0.4)", "conduction_bottom_at": "Γ", "least_direct_gap_eV": 6.2, "least_direct_gap_at": "Γ", "band_gap_with_spin_orbit_eV": 6.18}, "structure": {"cell": {"a": 6.473, "b": 12.997, "c": 9.483, "beta": 106.05}, "sites": [["Cs", "4e", 0.3477, 0.1487, 0.6332], ["Mg", "2a", 0, 0, 0], ["H", "4e", 0.0108, 0.6799, 0.6488], ["H", "4e", 0.0742, 0.5939, 0.7678], ["H", "4e", 0.0908, 0.1276, 0.2326], ["H", "4e", 0.3134, 0.0942, 0.2055], ["H", "4e", 0.3333, 0.5582, 0.4017], ["H", "4e", 0.3142, 0.6351, 0.5221], ["Se", "4e", 0.2597, 0.6447, 0.1013], ["O", "4e", 0.0068, 0.1062, 0.8347], ["O", "4e", 0.0404, 0.6859, 0.1413], ["O", "4e", 0.16, 0.1061, 0.1578], ["O", "4e", 0.1974, 0.5728, 0.9531], ["O", "4e", 0.2853, 0.5632, 0.4908], ["O", "4e", 0.4068, 0.5749, 0.2384], ["O", "4e", 0.4051, 0.7439, 0.0784]], "relaxed_in": "r²SCAN", "starting_structure": "a measured one from the Crystallography Open Database"}, "ground_state": {"method": "r²SCAN", "program": "dft", "energy_above_hull_meV_per_atom": 0, "band_gap_eV": 4.91, "magnetic_order": "none"}, "notes_on_the_results": {"notes": ["Spin–orbit coupling doesn't change the gap in r²SCAN on this structure, and so is taken not to change HSE06's."], "on_the_method": {"known_error": "In our tests on 19 crystals other than halides to which it gave over 6 eV, HSE06 missed the measured gap, mostly an edge of absorption, by 0.65 eV on average, and was usually too narrow."}}, "run_times": {"this_property": ["HSE06 single point with band energies (62 atoms, 6 k-points, bands at 7 k-points): 53 s on 16 vCPUs (AMD EPYC).", "r²SCAN+SOC single point with band energies (62 atoms, 12 k-points, with a search for the band edges over many further k-points): 35 s on 16 vCPUs (AMD EPYC).", "Together these used 23 vCPU-minutes.", "Of these, the runs added for a study of the band edges with spin–orbit coupling (methods run: r²SCAN+SOC) used 9.3 vCPU-minutes.", "A calculation may also rest on runs that weren't added for it."]}}